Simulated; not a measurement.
{"formula": "YB", "space_group": "R-3m", "property": "phonon-limited electrical resistivity", "method": {"name": "Harmonic phonons and their coupling to the electrons by linear response in r²SCAN, without spin–orbit coupling, and then the Boltzmann equation, whose result our own script scales to the converged plasma energy", "program": "dft", "known_error": "In our tests it gave 0.35 to 1.6 times the measured resistivities of 37 compounds, and typically 0.85 times."}, "notes": ["The mesh of phonons stands for a supercell 12 Å wide. The electrons' smearing of 0.4 eV, with which the phonons were calculated, can hide a weak charge-density wave. For the sums over the Fermi surface, the phonons and their coupling were interpolated onto a much denser mesh.", "The resistivity that is given without an axis is the inverse of the conductivity's mean over directions, the mean free path is a mean too, and the plasma energy a root mean square.", "The wire is a square one along the best of three directions at right angles, whose walls scatter every electron diffusely. Wires in other directions may differ: in our two tests on cubic metals, they gave up to 7% more in NiAl, and about twice as much in ReO₃.", "In our tests on 20 superconductors, λ in r²SCAN was typically 1.5 times the value inferred from experiment."], "caution": "Some of these results are doubtful; see the notes after them.", "values": {"resistivity_300K_microohm_cm": 43, "resistivity_by_axis_300K_microohm_cm": {"a": 38, "c": 58}, "resistivity_rise_300K_percent_per_K": 0.4, "resistivity_77K_microohm_cm": 5.6, "resistivity_of_8nm_wire_along_best_of_three_axes_300K_microohm_cm": 47, "current_weighted_mean_free_path_300K_nm": 3.1, "drude_lifetime_300K_fs": 6.6, "electronic_thermal_conductivity_by_wiedemann_franz_300K_W_per_m_K": 17, "plasma_energy_eV": 4.2, "plasma_energy_by_axis_eV": {"a": 4.5, "c": 3.3}, "root_mean_square_fermi_speed_1e6_m_per_s": 0.35, "electron_phonon_coupling_lambda": 0.65, "transport_electron_phonon_coupling": 0.76, "phonon_energy_below_which_half_of_the_transport_coupling_lies_meV": 19, "phonon_energy_below_which_half_of_the_resistivity_at_77K_lies_meV": 17}, "structure": {"cell": {"a": 3.34, "c": 21.196}, "sites": [["Y", "6c", 0, 0, 0.0882], ["B", "6c", 0, 0, 0.3327]], "relaxed_in": "r²SCAN+rVV10", "starting_structure": "a calculated one, made by putting other elements into a structure from the Materials Project or the Crystallography Open Database and relaxing it with the learned potential PET-OMat"}, "ground_state": {"method": "r²SCAN+rVV10", "program": "dft", "energy_above_hull_meV_per_atom": 60, "magnetic_order": "none"}, "notes_on_the_results": {"notes": ["The values aren't for the structure given, but for the one to which it relaxes again in r²SCAN without dispersion forces, where its volume is 0.9% larger.", "The density of states is averaged over much less than 0.1 eV, and a mean over that range differs from it.", "In μΩ cm, the resistivity is 1207 times the transport coupling, λ_tr, over the square of the plasma energy in eV, times 0.90 for how fully 300 K excites the phonons, and times 0.91 for the rest: the current favours the states that scatter least, and the bands change within kT of the Fermi level. The rise with temperature and the value at 77 K are by Ziman's formula, which at 77 K lay 10 to 80% above the full Boltzmann equation in our tests.", "The mean free path isn't scaled to the converged plasma energy, and its convergence with the mesh for the Fermi surface wasn't checked. With an eighth of the points on the mesh for the Fermi surface, the resistivity comes out 1% lower, and the wire's differs by 1%. The full mesh's density of states is within 3% of the converged one. The phonons' own mesh wasn't refined. The phonons were calculated directly at none of the wavevectors that would double the primitive cell, so an instability there could be missed.", "The Fermi level lies on a narrow peak, where the density of states is 28% above its mean over about 0.2 eV either way. The smeared phonons don't feel that peak, and scattering would wash it out, so λ may be too high. Spin fluctuations are left out, and if they are strong here they would add to the resistivity.", "The remaining notes are on the crystal's structure and ground state.", "Another structure of this formula, one from Alexandria in space group Cmcm, lies 31 meV per atom below the crystal."]}, "run_times": {"this_property": ["r²SCAN single point (4 atoms, 196 k-points): 4 s on 4 vCPUs (Intel Xeon Platinum 8488C).", "r²SCAN relaxation (4 atoms, 722 k-points, 5 steps): 6 s on 4 vCPUs (Intel Xeon 6975P-C).", "r²SCAN relaxation (4 atoms, 3,200 k-points, 4 steps): 3 s on one H100 GPU.", "r²SCAN DFPT electron–phonon coupling with its ground state, Boltzmann resistivity and Eliashberg equations (4 atoms, 675 k-points, 25-point q-mesh, 12,800-point fine k- and q-mesh): 11 min on 16 vCPUs (AMD EPYC).", "Together these used 2.8 vCPU-hours and 3 s of an H100."]}}